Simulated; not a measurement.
{"what": "Modifying a surface, as before an etch: added HF, on bare bixbyite In₂O₃(111)", "coverage": "12 HF molecules in the cell, which is 6.8 per nm², or 12 for each (1×1) cell of the unreconstructed face", "series": "The coverage changes, through 1, 3, 6, 9, 12 and 18 in the cell.", "method": "Plane-wave PAW DFT in our DFT code, with a smooth cutoff centred on 570 eV, a Γ-centred 2×2 mesh, a dipole correction, and Gaussian smearing of 0.02 eV, extrapolated to zero. Slabs and gases were relaxed in r²SCAN+rVV10. RPBE, rev-vdW-DF2 and HSE06 are single points on the r²SCAN+rVV10 structures and lattice, and of those only rev-vdW-DF2 has dispersion. The cell keeps the untreated lattice, so a modified layer can be strained. Energies have no zero-point, thermal or spin–orbit terms, and none is a barrier. Each slab's energy had a search for lower electronic states, spin-polarised ones included (a lighter one in HSE06). Each gas is the lowest of a few shapes, in each functional's own lowest spin, which needn't be the measured ground state.", "starting_surface": "In₄₈O₇₂, over 177.7 Å². The slab was cut from the bulk crystal, with 3 trilayers, of which the lowest is held. Its back is bare and relaxed.", "search": "Basin hopping with short anneals, on the learned potentials PET-MAD-XS and PET-MAD-S (1.6), which have no spin, tried 14,548 structures, with the added atoms on the surface, in its bonds and beneath it. From the lowest, 400 more were tried on another learned potential. The lowest structures at a neighbouring coverage (after a further search) and with other added elements were also tried here, first on a learned potential. The surface's own atoms could move, but none was added or lost. A structure didn't count if a molecule had come off (but for a hydride that hydrogen bonds hold), if two like added atoms had bonded, if one lay among the held atoms, or if it stood over 6 Å above the starting top. DFT calculated 20 of them and relaxed 16, with PET-MAD-S choosing the optimiser's steps. The lowest in this cell needn't be the real surface's form, nor one that it can reach.", "known_errors": "This surface's values haven't been checked against measurements. On elemental metals, r²SCAN+rVV10 overbound 14 measured adatoms by a mean 12% of their bonds (0.41 eV), and RPBE erred by 5%. Against nine measured enthalpies of reactions among main-group gases, the bare electronic energies were off by a mean 2% (0.16 eV) in r²SCAN+rVV10, 8% in RPBE, 5% in rev-vdW-DF2 and 2% in HSE06. Against four of tungsten's fluorides, which also lack spin–orbit coupling, r²SCAN+rVV10 overbound by a mean 7% (0.9 eV). Removal energies haven't been checked against measurements, and aren't etch rates. They can jump by several eV between coverages, with how well the hole heals. Of about 1,600 whose remaining atoms another calculation also reached, a fifth were over 10% lower with the rest in its lowest known form. RPBE's removal energies can be far below the others'. In one test each on Si, TiN and HfO₂, relaxing the slabs in RPBE at its own volume raised them by 1, 5 and 19% (up to 0.65 eV), which closed under a fifth of that difference. A second search, twice as hard and from another seed, ended over 0.05 eV a cell above or below the first in 3 of 78 plain overlayers, and in 33 of 76 rebuilt layers. Those 33 differed by a median 3% of the mean reaction energy (0.04 eV), and four by over 10%. On the same structures and one k-point, VASP differed from our DFT code by a mean 0.7% in both 173 reaction energies (0.01 eV) and 100 removal energies (0.03 eV). Lower structures can still have been missed. A rebuilt layer's shift of levels depends on the structure that its search ended in, which all the methods share. In 76 such layers a second search moved it by a mean 22% (0.24 eV) in r²SCAN+rVV10, and by up to 2 eV, with a change of sign. It moved 78 plain overlayers' shifts by a mean 4%, and seven of those by 0.05 to 0.5 eV.", "lowest_structure_in_r²SCAN+rVV10": "Back bonds broken in the cell: 10. Added atoms that lie beneath a neighbour, other than H on N, O or a halogen: 0. Still whole: 0 of the 12 HF. Formed, and still on the surface: 5 H₂O (5 bonded to an atom of the surface).", "reaction_energies_eV (negative is downhill)": [{"reaction": "HF(g) → HF(surface, split or whole)", "mean_from_the_starting_surface": {"r²SCAN+rVV10": -1.57, "RPBE": -0.87, "rev-vdW-DF2": -1.28, "HSE06": -1.26}, "methods_on_its_sign": "they agree", "mean_from_9_to_12_in_the_cell": {"r²SCAN+rVV10": -1.44, "RPBE": -0.86, "rev-vdW-DF2": -1.22, "HSE06": -1.17}}], "taking_off_an_atom": {"about": "The energy to take one atom of the surface into the gas, alone or with ligands from within 5 Å. PET-MAD-S ranked up to 12 unlike atoms that have enough within that reach, mostly with only their own and the nearest others, and DFT relaxed what the easiest of those left behind. That had no further search, so each value is an upper bound on its reaction's energy in this cell. A lone atom was taken from a modified site. Bonds and moves are net changes, since a like atom can drop into the hole. Only these products were tried.", "from_this_surface": [{"leaves_as": "InF₃(g)", "its_unpaired_electrons_in_r²SCAN+rVV10": 0, "energy_eV": {"r²SCAN+rVV10": 5.33, "RPBE": 2.58, "rev-vdW-DF2": 4.29, "HSE06": 4.0}, "methods_on_the_sign": "they agree", "bonds_cut": {"In–O": 4, "In–F": 5}, "net_bonds_gained_by_the_rest": {"In–O": 2}, "its_ligands": "It had 2 of its 3 ligands, and took 1 from other atoms.", "atoms_tried": 12, "largest_move_of_the_rest_Å": 3.99}, {"leaves_as": "H₂O(g)", "its_unpaired_electrons_in_r²SCAN+rVV10": 0, "energy_eV": {"r²SCAN+rVV10": 1.1, "RPBE": 0.39, "rev-vdW-DF2": 0.91, "HSE06": 0.77}, "methods_on_the_sign": "they agree", "bonds_cut": {"In–O": 1}, "its_ligands": "It had 2 of its 2 ligands already.", "atoms_tried": 12, "largest_move_of_the_rest_Å": 0.25}]}, "the_modified_layer": {"about": "All in r²SCAN+rVV10, as means over each group. For the surface's own atoms, two numbers are the values before and after the modification. Bonds are judged by distance. A back bond joins two of the starting surface's atoms, other than H and terminal groups, and counts as broken once it's 25% longer or another atom has gone into it. ICOHP (more negative for a stronger covalent bond, and not a bond energy) and the bond order ICOBI come from our DFT code's own, still provisional projection, and compare only between bonds of the same elements. Bader's charges are left out where their basins are in doubt. Löwdin's depend on the projection, and show only trends.", "added_atoms": [{"atoms": "5 F, bonded to 2 In", "height_over_those_Å": 1.03, "Bader_charge_e": -0.79, "Löwdin_charge_e": -0.52, "F–In": {"length_Å": 2.226, "range_Å": [2.03, 2.48], "ICOHP_eV": -2.95, "ICOBI": 0.28}}, {"atoms": "4 F, bonded to 3 In", "height_over_those_Å": 0.25, "Bader_charge_e": -0.79, "Löwdin_charge_e": -0.48, "F–In": {"length_Å": 2.236, "range_Å": [2.11, 2.48], "ICOHP_eV": -2.6, "ICOBI": 0.24}}, {"atoms": "3 F, bonded to 1 In", "height_over_those_Å": 1.74, "Bader_charge_e": -0.78, "Löwdin_charge_e": -0.55, "F–In": {"length_Å": 2.108, "range_Å": [2.08, 2.17], "ICOHP_eV": -3.96, "ICOBI": 0.38}}, {"atoms": "12 H, bonded to 1 O", "height_over_those_Å": 0.25, "Bader_charge_e": 0.64, "Löwdin_charge_e": 0.42, "H–O": {"length_Å": 0.983, "range_Å": [0.96, 1.01], "ICOHP_eV": -9.08, "ICOBI": 0.74}}], "lowest_and_highest_added_atom_over_the_starting_top_Å": [-1.36, 1.67], "mean_distance_to_the_nearest_like_added_atom_Å": {"H": 1.91, "F": 2.94}, "the_surface's_atoms": [{"atoms": "6 In, bonded to 1 F of the added atoms", "rise_Å": 0.02, "Bader_charge_e": [1.91, 1.99], "change_of_Löwdin_charge_e": 0.04, "back_bonds_an_atom": {"before": 5.3, "kept": 5.0, "broken": 0.3}, "kept_back_bonds": {"to": "O", "length_Å": [2.174, 2.174], "ICOHP_eV": [-3.61, -3.55], "ICOBI": [0.453, 0.422]}}, {"atoms": "8 In, bonded to 2 F of the added atoms", "rise_Å": 0.04, "Bader_charge_e": [1.9, 2.02], "change_of_Löwdin_charge_e": 0.07, "back_bonds_an_atom": {"before": 5.1, "kept": 4.2, "broken": 0.9}, "kept_back_bonds": {"to": "O", "length_Å": [2.173, 2.171], "ICOHP_eV": [-3.63, -3.61], "ICOBI": [0.456, 0.43]}}, {"atoms": "1 In, bonded to 3 F of the added atoms", "rise_Å": 0.06, "Bader_charge_e": [1.91, 2.08], "change_of_Löwdin_charge_e": 0.09, "back_bonds_an_atom": {"before": 5.0, "kept": 4.0, "broken": 1.0}, "kept_back_bonds": {"to": "O", "length_Å": [2.17, 2.192], "ICOHP_eV": [-3.71, -3.46], "ICOBI": [0.472, 0.405]}}, {"atoms": "2 O, bonded to 1 H of the added atoms", "rise_Å": 0.07, "Bader_charge_e": [-1.24, -1.26], "change_of_Löwdin_charge_e": 0.07, "back_bonds_an_atom": {"before": 3.0, "kept": 3.0}, "kept_back_bonds": {"to": "In", "length_Å": [2.138, 2.276], "ICOHP_eV": [-4.13, -2.72], "ICOBI": [0.532, 0.315]}}, {"atoms": "3 O, bonded to 2 H of the added atoms", "rise_Å": 1.41, "Bader_charge_e": [-1.24, -1.23], "change_of_Löwdin_charge_e": 0.14, "back_bonds_an_atom": {"before": 3.0, "kept": 1.0, "broken": 2.0}, "kept_back_bonds": {"to": "In", "length_Å": [2.096, 2.182], "ICOHP_eV": [-4.45, -3.38], "ICOBI": [0.581, 0.389]}}, {"atoms": "2 lifted O, bonded to 2 H of the added atoms", "rise_Å": 1.7, "Bader_charge_e": [-1.26, -1.22], "change_of_Löwdin_charge_e": 0.14, "back_bonds_an_atom": {"before": 3.0, "kept": 1.0, "broken": 2.0}, "kept_back_bonds": {"to": "In", "length_Å": [2.153, 2.235], "ICOHP_eV": [-4.11, -3.02], "ICOBI": [0.541, 0.342]}}], "broken_back_bonds_in_the_cell": 10}, "levels_eV": {"about": "The edges are the highest filled and lowest empty levels on the mesh, from the vacuum over the top face. The whole slab's are often states of its untreated back, so the upper half's take only levels with a third or more of their weight above about the starting slab's middle, and can jump by 1 eV or more as a level crosses that share. They are a thin slab's, which may be surface states, and aren't the bulk's ionisation energy or electron affinity.", "edges": {"r²SCAN+rVV10": {"before": {"whole_slab": [-6.5, -5.09], "upper_half": [-6.5, -5.09]}, "after": {"whole_slab": [-6.55, -5.0], "upper_half": [-6.99, -5.0]}}, "HSE06": {"before": {"whole_slab": [-7.18, -4.8], "upper_half": [-7.18, -4.8]}, "after": {"whole_slab": [-7.32, -4.77], "upper_half": [-7.78, -3.99]}}}, "rise_of_the_vacuum_level_over_the_held_atoms'_potential": {"r²SCAN+rVV10": 0.04, "RPBE": 0.08, "rev-vdW-DF2": 0.01, "HSE06": 0.12}}, "other_structures": {"others_that_r²SCAN+rVV10_relaxed_to_within_0.01_to_0.2_eV_a_cell": 7, "some_with_other_sites_or_bonds (which needn't be the next lowest)": [{"r²SCAN+rVV10_energy_above_this_one_eV_a_cell": 0.09, "added_atoms": "12 H bonded to 1 O; 4 F bonded to 1 In; 4 F bonded to 2 In; 4 F bonded to 3 In. Broken bonds of the surface's own: 10."}, {"r²SCAN+rVV10_energy_above_this_one_eV_a_cell": 2.33, "added_atoms": "8 H bonded to 1 O; 6 F bonded to 1 In; 4 F bonded to 1 H and 1 In; 3 H bonded to 1 F; 1 F bonded to 1 H; 1 F bonded to 2 In; 1 H bonded to 2 F. Broken bonds of the surface's own: 0."}]}, "structure": {"about": "Relaxed in r²SCAN+rVV10, in Cartesian Å, and without its 52 deepest atoms.", "cell": [[14.324, 0.0, 0.0], [-7.162, 12.405, 0.0], [0.0, 0.0, 27.0]], "added": ["H 9.79 3.48 11.61", "H 8.53 4.33 11.25", "H 0.66 6.26 11.19", "H 9.55 6.35 11.15", "H -3.75 7.55 11.12", "H 4.47 2.17 11.05", "H 6.05 2.20 11.03", "H 2.07 10.36 10.98", "H 5.50 11.33 10.98", "H -5.34 11.56 10.96", "F 8.04 5.92 10.94", "H -0.42 7.44 10.93", "H 0.75 9.42 10.92", "F 2.72 11.74 10.77", "F -0.79 8.90 10.67", "F -3.83 8.99 10.34", "F 2.02 4.88 10.30", "F 3.06 1.62 10.24", "F 7.35 1.46 10.17", "F -2.00 4.88 9.37", "F 3.91 8.18 9.36", "F 7.27 3.93 9.13", "F 9.63 4.71 9.06", "F 5.14 1.41 8.58"], "others": ["O 8.88 3.40 11.31", "O 10.52 6.57 11.05", "O 5.25 2.77 11.04", "O -0.22 6.46 10.84", "O 1.73 9.43 10.82", "O 5.55 11.43 10.02", "O -5.48 11.43 10.02", "O -0.04 1.96 9.91", "O 10.98 2.16 9.63", "O 6.89 8.46 9.63", "O -1.96 11.50 9.56", "O 5.23 5.55 9.49", "In 1.68 2.91 9.19", "In 9.01 2.69 9.15", "In 7.13 6.41 9.14", "In 10.90 0.11 9.13", "In 8.74 9.40 9.08", "In 5.21 3.50 8.98", "In 0.06 0.09 8.93", "In 3.34 6.03 8.91", "In -1.89 9.54 8.91", "In -3.54 6.37 8.88", "In -0.19 12.32 8.80", "In -1.59 2.84 8.75", "In -3.69 12.29 8.71", "In 5.45 9.60 8.70", "In -0.23 6.07 8.69", "In 2.02 9.20 8.67", "O 1.60 7.09 8.48", "O -1.84 7.49 8.46", "O 0.26 10.29 8.38", "O 9.04 7.41 8.33", "O 8.98 0.68 8.27", "O 3.25 3.92 8.21", "O 3.61 10.60 8.17", "O 0.23 4.07 8.13", "O -3.94 10.19 8.04", "O 1.78 1.02 7.95", "O 7.23 10.60 7.90", "O 12.63 0.79 7.87", "O 7.06 6.08 7.03", "O 8.89 3.15 7.00", "O 5.56 3.24 6.90", "O 3.77 6.41 6.77", "O 10.87 5.90 6.73", "O 6.81 0.07 6.66", "O 12.39 3.35 6.61", "O 5.22 9.03 6.59", "O -1.64 9.50 6.57", "O -0.27 6.27 6.51", "O -3.25 12.38 6.50", "O 1.92 9.03 6.50", "In 8.96 6.97 6.20", "In 8.70 1.13 6.15", "In 0.24 10.43 6.14", "In -2.03 7.44 6.12", "In 1.76 6.95 6.11", "In 3.80 4.29 6.10", "In 7.21 4.15 5.99", "In -0.01 4.15 5.98", "In 3.57 10.34 5.97", "In -3.56 10.31 5.96", "In 2.06 0.85 5.82", "In 12.56 1.32 5.81", "In 10.52 3.99 5.81", "In 6.89 10.21 5.81", "In 5.58 7.10 5.78", "In 5.36 1.34 5.77"]}, "run_times": ["r²SCAN+rVV10 relaxation of the starting surface in our DFT code, with other functionals' single points (120 atoms): 1,735 s on 16 vCPUs (Intel Xeon).", "r²SCAN+rVV10 relaxations of a gas in our DFT code, with other functionals' single points, 3 runs (2 to 4 atoms): 164 to 1,851 s each on 8 vCPUs (AMD EPYC, Intel Xeon).", "relaxations with the treatment undone, on the learned potential PET-MAD-S (1.6): 45 s on 16 vCPUs (AMD EPYC).", "HSE06 single points in our DFT code, from r²SCAN+rVV10's states (120 atoms): 53 s on one H200.", "basin hopping on the learned potentials PET-MAD-XS and PET-MAD-S (1.6), 3 runs (144 atoms): 4,796 to 7,112 s each on 16 vCPUs (AMD EPYC, Intel Xeon).", "random changes to structures, with no calculation, 2 runs: 8 to 9 s each on 4 vCPUs (Intel Xeon).", "relaxations with a learned potential, and not DFT, 4 runs (144 atoms): 2 to 36 s each on one shared H100.", "r²SCAN+rVV10 relaxations of a coverage's candidates in our DFT code, with other functionals' single points (144 atoms): 4,061 s on 16 vCPUs (AMD EPYC).", "r²SCAN+rVV10 relaxations of the surfaces that products leave behind, in our DFT code, with other functionals' single points (140 atoms): 2,072 s on 16 vCPUs (AMD EPYC).", "HSE06 single points in our DFT code, from r²SCAN+rVV10's states (144 atoms): 134 s on one H100."]}